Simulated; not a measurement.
{"formula": "Rb2Li3I5", "space_group": "C2/m", "property": "refractive index and optical absorption", "method": {"name": "r²SCAN+rVV10 by independent particles, moved to HSE06's gap, without excitons, local fields, phonons or spin–orbit coupling", "program": "dft", "known_error": "In our tests on 54 crystals with direct gaps over 1.2 eV, it missed the refractive index measured below the gap by 3% on average, while Abbe numbers were about a quarter too high, and absorption near the edge was often only half the measured."}, "notes": ["If p, d or f levels of I form a band edge, spin–orbit coupling mixes them, which can shrink the spread between polarisations.", "The onsets rest on HSE06's gap, which is too narrow in such halides, and leave out excitons, which lower a real edge and so take back part of that error. In our tests on five, that gap lay from 1.5 eV under the measured edge of absorption to 0.3 above it.", "The remaining notes are on the crystal's structure and ground state.", "The gap of a halide in r²SCAN+rVV10 is typically 25 to 35% too narrow, by our tests.", "With spin–orbit coupling a gap in r²SCAN+rVV10 is usually too narrow, so it needn't be nearer the real one than the gap without."], "caution": "Some of these results are doubtful; see the notes after them.", "structure": {"cell": {"a": 15.83, "b": 4.607, "c": 10.85, "beta": 116.51}, "sites": [["Rb", "4i", 0.1796, 0, 0.7323], ["Li", "2a", 0, 0, 0], ["Li", "4i", 0.442, 0, 0.7022], ["I", "2d", 0, 0.5, 0.5], ["I", "4i", 0.1525, 0, 0.3063], ["I", "4i", 0.3933, 0, 0.0611]], "relaxed_in": "r²SCAN+rVV10", "starting_structure": "a calculated one from the Alexandria database"}, "values": {"refractive_index_at_long_wavelengths": 1.83, "electronic_permittivity": 3.36, "refractive_index_at_589_nm": 1.88, "birefringence_at_long_wavelengths": 0.004, "birefringence_at_589_nm": 0.006, "abbe_number": 27, "onset_of_direct_absorption_at_1_per_μm_eV": 5.09, "onset_above_band_gap_eV": 0.12, "onset_of_direct_absorption_at_10_per_μm_eV": 5.84, "direct_absorption_at_589_nm_per_μm": 0, "efficiency_of_an_ideal_solar_cell_0.5_μm_thick_by_direct_absorption_percent": 0.0}, "ground_state": {"method": "r²SCAN+rVV10", "program": "dft", "energy_above_hull_meV_per_atom": 1, "magnetic_order": "none"}, "notes_on_the_results": {"notes": ["Every transition is moved up by 0.37 eV, which makes the least direct gap 4.97 eV, as in HSE06. That is also its band gap.", "The transition across r²SCAN+rVV10's least direct gap, at Γ, is allowed: its Kane energy 2|p|²/m is 3.11 eV, as a mean over polarisations.", "Some polarisation reaches 1 per μm at 4.99 eV, and at 5.22 eV all of them do, a spread of 0.24 eV. The first polarisation lies at 11° from c and the last along b, 90° apart.", "Up to 12 eV, the mean ε₂, smoothed by 0.1 eV, has a peak of 7.0 at 7.4 eV.", "Spin–orbit coupling, which is left out, narrows the least direct gap by 0.30 eV, and may move the onsets by as much."]}, "run_times": {"this_property": ["HSE06 single point with band energies (10 atoms, 24 k-points, bands at 3 k-points): 27 s on 16 vCPUs (Intel Xeon).", "r²SCAN+rVV10 single point with independent-particle optics (10 atoms, 54 k-points, 117 bands, k·p interpolation between the k-points): 91 s on 4 vCPUs (Intel Xeon).", "r²SCAN+rVV10 single point with independent-particle optics (10 atoms, 54 k-points, 1 k-point for the optics, 33 empty bands): 63 s on 4 vCPUs (Intel Xeon).", "Together these used 17 vCPU-minutes."]}}